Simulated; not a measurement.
{"formula": "LaIr3P2", "space_group": "C2/m", "property": "Bader charges", "method": {"name": "r²SCAN, with Bader's analysis of the density", "program": "our DFT code", "known_error": "In our tests on over 100 crystals, our DFT code's and VASP's mean charges of an element differed by 0.01 e in the median, and by about 0.3 e at most, in perchlorates, where our DFT code's match a calculation with all the electrons."}, "notes": ["Sites are numbered by element in the order of the structure's list, and are given only where an element's atoms differ by 0.05 e or more.", "A Bader charge is not an oxidation state: in a salt it's usually smaller, and in an alloy it also counts how the atoms share the space.", "Our own script averages the atoms' charges, and gives any maximum of the density on a bond between two like atoms of a non-metal or metalloid to those atoms.", "Electrons between the atoms, as in an electride, count as an atom's unless the density has a maximum there.", "The values leave out spin–orbit coupling."], "values": {"mean_charges_e": {"La": 1.63, "Ir": -0.41, "P": -0.2}, "charges_of_unlike_sites_e": {"Ir1": -0.37, "Ir2": -0.38, "Ir3": -0.34, "Ir4": -0.49, "Ir5": -0.45, "P1": -0.21, "P2": -0.04, "P3": -0.34}, "mean_basin_volumes_Å3": {"La": 18.4, "Ir": 17.7, "P": 13.7}}, "structure": {"cell": {"a": 16.052, "b": 3.949, "c": 9.805, "beta": 107.58}, "sites": [["La", "2a", 0, 0, 0], ["La", "4i", 0.1514, 0, 0.692], ["Ir", "2d", 0, 0.5, 0.5], ["Ir", "4i", 0.0475, 0, 0.3276], ["Ir", "4i", 0.2271, 0, 0.3972], ["Ir", "4i", 0.3263, 0, 0.0526], ["Ir", "4i", 0.364, 0, 0.7878], ["P", "4i", 0.2033, 0, 0.1356], ["P", "4i", 0.3641, 0, 0.5518], ["P", "4i", 0.4645, 0, 0.2256]], "relaxed_in": "r²SCAN", "starting_structure": "a calculated one from the Alexandria database"}, "ground_state": {"method": "r²SCAN", "program": "our DFT code", "energy_above_hull_meV_per_atom": 38, "magnetic_order": "none"}, "run_times": {"this_property": ["Our DFT code, r²SCAN single point with Bader charges (18 atoms, 375 k-points): 31 s on 16 vCPUs (AMD EPYC)."]}}